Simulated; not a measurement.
{"reaction": "Ta(SiH3)Cl4 → Ta(SiH3)Cl3 + Cl", "what": "Loss of Cl from tetrachloro(silyl)tantalum as a radical, in the gas", "ligands": {"SiH3": "silyl"}, "about": "Each species is calculated as one uncharged molecule in vacuum, in its lowest form found, whatever its form in a real solid, liquid or vapour. Molecules are chosen to fill series, and some have never been made.", "series": ["Loss of Cl from TaCl4Z as a radical, in the gas"], "method": {"program": "The DFT code, in Gaussian basis sets, with all electrons and scalar relativity (X2C).", "structures": "Shapes, conformers and spins were searched with the learned potential OrbMol-v2. The lowest few of each spin were then relaxed in PBE0-D3(BJ), which also gave the harmonic vibrations. That used x2c-TZVPPall on C and H, and the energies' basis on other atoms.", "energies": "Single points on those structures, each with a search for lower electronic states, in x2c-TZVPPall (quadruple zeta from K on) with added diffuse functions, and with no counterpoise correction. Open shells are unrestricted, and so is a singlet where that lowers it. Each species has the spin that is lowest in ωB97M-V, which is the main method. ωB97M(2) is a double hybrid. Its second-order term can fail badly for a partly filled d shell, above all in the first row.", "CCSD(T)": "On restricted Hartree–Fock orbitals, in x2c-TZVPPall, plus MP2's change on going to x2c-QZVPPall with added diffuse functions. Hf to Hg instead have cc-pwCVTZ-PP and cc-pwCVQZ-PP, with core potentials. The valence is correlated, with any shells just under it, and the rest is frozen. It isn't extrapolated to a complete basis.", "thermal_terms": "An ideal gas at 1 bar, of rigid rotors with PBE0-D3(BJ)'s unscaled harmonic vibrations. The entropy of modes under about 100 cm⁻¹ is damped by Grimme's formula. Only one conformer counts, so entropies and free energies of floppy molecules are rough. All the methods share these terms, and the spin–orbit shift.", "charges_and_bond_orders": "Intrinsic charges and spin populations come from the DFT code's own form of intrinsic atomic orbitals, and bond orders are Wiberg–Mayer indices in similar orbitals.", "spin_orbit_coupling": "Its shift is that of self-consistent two-component PBE0, in a triple-zeta basis with spin–orbit core potentials on heavy atoms. A light degenerate radical has its first-order lowering instead, and a free F, Cl or Br atom has its hydride's shift plus that lowering (an atom's from the DFT code's built-in PBE atom)."}, "check_against_measurements": "On 30 measured transition metals' bond enthalpies (nearly all to F, Cl or methyl, and none of them to Zr or Hf), ωB97M-V is off by a mean of 18 kJ/mol (4.8%), and passes the marks that were set beforehand. Its changes between like molecules are 23% off, and 47 of the 49 clear ones have the right sign. The other methods' mean errors are PBE0-D3(BJ) 3.7%, r²SCAN-D4 6.2%, ωB97M(2) 5.3%, CCSD(T) 3.8% on 25. CCSD(T)'s leaves out 1 case with a free Cu atom or opposed spins, withheld by a rule made after this check showed that such values can be far off.", "check_of_the_search": "Of 139 random reactions that were searched again, with 2.5 times the effort and other random starts, 0 of 263 species and 2 of 32 saddles came out over 4 kJ/mol lower. The largest fall in a barrier was 41 kJ/mol (13%). The reaction enthalpies moved by a mean of 0.1 kJ/mol (0.04%). That leaves out 1 whose repeat hadn't ended.", "products_less_reactants": {"enthalpy_at_298_K_kJ_per_mol": {"ωB97M-V": 368.6, "PBE0-D3(BJ)": 376.3, "r²SCAN-D4": 385.1, "ωB97M(2)": 378.1, "CCSD(T)": 372.5}, "agreement": "The 5 values agree on its sign. They span 17 kJ/mol, or 4% of ωB97M-V's.", "its_parts_kJ_per_mol": {"ωB97M-V electronic energy": 378.0, "spin–orbit shift": -6.2, "PBE0-D3(BJ) zero-point energy": -5.7, "heating to 298 K": 2.6}, "PBE0-D3(BJ)_entropy_at_298_K_J_per_mol_K": 136, "ωB97M-V_Gibbs_energy_at_1_bar_kJ_per_mol": {"298 K": 328, "500 K": 301, "700 K": 274}, "D3(BJ)_dispersion's_part_of_PBE0's_value_kJ_per_mol": 10.8}, "the_broken_bond_in_PBE0-D3(BJ)": {"ligand": "Cl", "distances_Å": {"Ta–Cl": 2.296}, "bond_order": 0.98, "relaxed_force_constant_N_per_m": 234, "ligand's_intrinsic_charge_e": -0.27, "ligand's_Bader_charge_e": -0.55, "electronic_energy_to_part_the_unrelaxed_fragments_kJ_per_mol": 451, "their_relaxation_afterwards_kJ_per_mol": {"the rest": -66, "the ligand": 0}}, "ceilings_on_the_rate": {"method": "A rough ceiling, as no path was searched: the equilibrium constant, times the rate at which the two products would rejoin if every collision of hard spheres 5 Å across did so, and at most kT/h. A barrier to rejoining, a change of spin or the need to line up makes the real rate lower, perhaps by powers of ten. It's the forward rate alone, in the high-pressure limit, so a small molecule at a reactor's pressure can be far slower, and a surface far faster. The rates aren't checked against measurements, and an error of 10 kJ/mol changes one 8-fold at 300 °C. The methods share their entropies, whose error can be tenfold too, and isn't in the spread.", "200 °C": {"log10_of_the_rate_per_s": {"ωB97M-V": -23.8, "PBE0-D3(BJ)": -24.6, "r²SCAN-D4": -25.6, "ωB97M(2)": -24.8, "CCSD(T)": -24.2}, "spread_across_methods_in_powers_of_ten": 1.8, "in_ωB97M-V": {"set_by": "the products' parting", "ΔH_kJ_per_mol": 369, "log10_of_the_prefactor_of_exp(−ΔH/RT)_per_s": 16.9}}, "300 °C": {"log10_of_the_rate_per_s": {"ωB97M-V": -16.7, "PBE0-D3(BJ)": -17.4, "r²SCAN-D4": -18.2, "ωB97M(2)": -17.6, "CCSD(T)": -17.1}, "spread_across_methods_in_powers_of_ten": 1.5, "in_ωB97M-V": {"set_by": "the products' parting", "ΔH_kJ_per_mol": 369, "log10_of_the_prefactor_of_exp(−ΔH/RT)_per_s": 16.9}}, "400 °C": {"log10_of_the_rate_per_s": {"ωB97M-V": -11.8, "PBE0-D3(BJ)": -12.4, "r²SCAN-D4": -13.1, "ωB97M(2)": -12.5, "CCSD(T)": -12.1}, "spread_across_methods_in_powers_of_ten": 1.3, "in_ωB97M-V": {"set_by": "the products' parting", "ΔH_kJ_per_mol": 369, "log10_of_the_prefactor_of_exp(−ΔH/RT)_per_s": 16.8}}}, "species": [{"species": "Ta(SiH3)Cl4", "name": "tetrachloro(silyl)tantalum", "formula": "H3Cl4SiTa", "spin": "singlet", "starts_relaxed": {"by the learned potential": 16, "by DFT, until clearly higher": 2}, "in_PBE0-D3(BJ)": {"bonds_to_the_centre": [{"ligand": "SiH3", "count": 1, "distances_Å": {"Ta–Si": 2.635}, "bond_order": 0.89, "relaxed_force_constant_N_per_m": 134, "ligand's_intrinsic_charge_e": -0.09}, {"ligand": "Cl", "count": 2, "distances_Å": {"Ta–Cl": 2.295}, "bond_order": 0.99, "relaxed_force_constant_N_per_m": 236, "ligand's_intrinsic_charge_e": -0.27}, {"ligand": "Cl", "count": 1, "distances_Å": {"Ta–Cl": 2.268}, "bond_order": 1.05, "relaxed_force_constant_N_per_m": 257, "ligand's_intrinsic_charge_e": -0.26}, {"ligand": "Cl", "count": 1, "distances_Å": {"Ta–Cl": 2.257}, "bond_order": 1.08, "relaxed_force_constant_N_per_m": 269, "ligand's_intrinsic_charge_e": -0.24}], "angles_degrees": {"Cl–Ta–Cl": [94, 96, 126, 160], "Cl–Ta–Si": [80, 117]}, "centre's_charge_e": {"intrinsic": 1.14, "Bader": 2.15}, "dipole_moment_D": 0.41, "highest_filled_level_eV": -7.73, "orbital_gap_eV": 4.5, "zero_point_energy_kJ_per_mol": 77.9, "entropy_at_298_K_J_per_mol_K": 443, "strongest_harmonic_infrared_bands_[cm⁻¹,km/mol]": [[380, 202], [848, 304], [951, 50], [2220, 80], [2231, 68]], "atoms_Å": "Ta 0.000 0.000 0.000; Si -0.354 -0.078 -2.610; H -1.534 -0.867 -3.046; H -0.396 1.263 -3.247; H 0.883 -0.782 -3.060; Cl -1.172 -1.964 -0.180; Cl 1.860 -1.015 0.809; Cl 1.133 1.894 -0.633; Cl -1.558 1.076 1.229"}}, {"species": "Ta(SiH3)Cl3", "name": "trichloro(silyl)tantalum", "formula": "H3Cl3SiTa", "spin": "doublet", "⟨S²⟩_in_ωB97M-V": 0.753, "starts_relaxed": {"by the learned potential": 16, "by DFT, until clearly higher": 6}, "in_PBE0-D3(BJ)": {"bonds_to_the_centre": [{"ligand": "SiH3", "count": 1, "distances_Å": {"Ta–Si": 2.584}, "bond_order": 0.97, "relaxed_force_constant_N_per_m": 138, "ligand's_intrinsic_charge_e": -0.15}, {"ligand": "Cl", "count": 2, "distances_Å": {"Ta–Cl": 2.255}, "bond_order": 1.08, "relaxed_force_constant_N_per_m": 264, "ligand's_intrinsic_charge_e": -0.27}, {"ligand": "Cl", "count": 1, "distances_Å": {"Ta–Cl": 2.272}, "bond_order": 1.04, "relaxed_force_constant_N_per_m": 270, "ligand's_intrinsic_charge_e": -0.3}], "angles_degrees": {"Cl–Ta–Cl": [111, 128], "Cl–Ta–Si": [98, 107]}, "centre's_charge_e": {"intrinsic": 1.0, "Bader": 1.82}, "centre's_intrinsic_spin_population": 0.94, "dipole_moment_D": 1.04, "highest_filled_level_eV": -5.81, "orbital_gap_eV": 2.59, "zero_point_energy_kJ_per_mol": 72.2, "entropy_at_298_K_J_per_mol_K": 414, "strongest_harmonic_infrared_bands_[cm⁻¹,km/mol]": [[357, 126], [399, 86], [847, 325], [2179, 68], [2191, 146]], "atoms_Å": "Ta 0.000 0.000 0.000; Si 0.386 -2.256 -1.200; H 1.715 -2.801 -0.799; H 0.408 -2.029 -2.673; H -0.641 -3.298 -0.912; Cl -1.915 0.577 -1.042; Cl 1.697 1.385 -0.601; Cl 0.271 -0.729 2.117"}}, {"species": "Cl", "name": "chlorine atom", "formula": "Cl", "smiles": "[Cl]", "spin": "doublet", "⟨S²⟩_in_ωB97M-V": 0.752}], "run_times": ["search over shapes, conformers and spins, with the learned potential OrbMol-v2, 2 runs (8 to 9 atoms): 22 to 23 s each on 4 vCPUs (AMD EPYC).", "PBE0-D3(BJ) relaxations and vibrations, in the DFT code (9 atoms): 395 s on 8 vCPUs (AMD EPYC).", "single points in four functionals, with PBE0's charges and bond orders, in the DFT code (9 atoms): 159 s on 8 vCPUs (AMD EPYC).", "PBE0-D3(BJ) relaxations and vibrations, in the DFT code, 2 runs (1 to 8 atoms): 5 to 3,701 s each on 4 vCPUs (AMD EPYC, Intel Xeon).", "single points in four functionals, with PBE0's charges and bond orders, in the DFT code, 2 runs (1 to 8 atoms): 7 to 379 s each on 4 vCPUs (AMD EPYC, Intel Xeon).", "PBE0 single points without and with spin–orbit coupling, in the DFT code, 3 runs (2 to 9 atoms): 3 to 129 s each on 4 vCPUs (AMD EPYC).", "CCSD(T) in a triple-zeta basis, and MP2 in a quadruple-zeta one, in the DFT code, 2 runs (8 to 9 atoms): 123 to 680 s each on 16 vCPUs (AMD EPYC, Intel Xeon).", "CCSD(T) in a triple-zeta basis, and MP2 in a quadruple-zeta one, in the DFT code (1 atoms): 4 s on 4 vCPUs (AMD EPYC).", "PBE0-D3(BJ) single points of the two unrelaxed fragments, in the DFT code (8 atoms): 33 s on 4 vCPUs (AMD EPYC)."]}